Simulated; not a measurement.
{"material": "amorphous Hf₆₂La₃₀Ta₈ oxide", "nominal_atomic_percent": {"Hf": 21.45, "La": 10.38, "O": 65.4, "Ta": 2.77}, "how_its_cells_were_made": "The learned potential PET-MAD-S 1.6 cooled 6 melts of about 102 atoms (starting temperature 4400 to 4500 K) at 97 to 99 K/ps, with its pressure corrected to DFT's, to 45% of their starting temperature, and then to 300 K in a few ps. VASP, in r²SCAN+rVV10 without spin, then relaxed each glass's atoms and volume at 0 K. Springs kept the hot anions from pairing. So fast a quench leaves more disorder than a real glass has, and the composition may really crystallise or unmix.", "cell": "Number 4 of 6. One cell's values scatter about the glass's.", "atoms_in_the_cell": {"Hf": 22, "La": 11, "O": 68, "Ta": 3}, "structure": {"method": "A learned potential's quench, last relaxed in r²SCAN+rVV10 by our DFT code.", "cubic_cell_side_angstrom": 11.273, "positions_angstrom": {"Hf": [[3.63, 1.7, 3.0], [6.08, 9.25, 0.4], [6.95, 9.08, 6.42], [9.84, 8.07, 3.58], [3.35, 5.09, 3.1], [9.93, 6.3, 0.72], [5.16, 6.08, 0.23], [7.28, 10.84, 3.05], [4.27, 9.56, 3.97], [0.72, 2.87, 1.46], [5.22, 6.32, 6.2], [4.06, 3.37, 6.22], [2.09, 5.36, 10.63], [0.97, 2.28, 5.48], [7.66, 7.3, 9.3], [3.89, 8.0, 8.79], [5.92, 1.32, 0.62], [3.61, 2.77, 10.0], [9.56, 1.9, 3.8], [2.83, 11.19, 0.44], [9.61, 7.05, 6.77], [10.71, 4.92, 3.78]], "La": [[1.84, 7.49, 5.42], [8.37, 10.98, 9.06], [0.34, 8.41, 9.36], [1.71, 7.89, 1.78], [3.42, 0.1, 7.23], [7.15, 3.85, 8.74], [6.77, 7.18, 3.21], [10.72, 10.46, 6.08], [10.61, 10.68, 1.41], [6.67, 3.62, 3.46], [0.29, 1.22, 9.28]], "O": [[7.53, 1.87, 7.47], [3.09, 6.05, 1.11], [11.16, 4.23, 5.72], [6.53, 5.55, 4.84], [5.3, 5.29, 2.17], [10.88, 2.78, 10.93], [3.42, 7.85, 3.42], [3.8, 2.4, 8.02], [3.48, 7.08, 7.07], [4.43, 3.35, 4.05], [10.57, 10.54, 8.34], [0.21, 2.85, 3.58], [5.59, 2.4, 10.21], [9.2, 6.29, 2.72], [5.97, 10.67, 7.36], [2.82, 9.57, 8.6], [8.33, 2.05, 10.06], [1.54, 9.67, 0.21], [1.8, 4.18, 8.96], [8.52, 8.51, 7.8], [10.6, 8.13, 1.62], [11.27, 8.3, 6.96], [5.94, 7.72, 7.8], [7.25, 11.02, 0.96], [1.43, 5.88, 3.47], [2.32, 7.05, 9.49], [4.09, 4.79, 10.29], [0.51, 6.49, 11.24], [10.62, 3.06, 8.1], [4.62, 7.95, 10.78], [10.43, 1.4, 5.46], [2.09, 3.69, 6.46], [4.81, 10.78, 11.25], [8.25, 9.05, 2.8], [3.36, 10.85, 2.6], [7.59, 1.49, 4.45], [5.63, 1.18, 2.7], [8.29, 5.9, 7.85], [8.8, 4.71, 11.18], [5.6, 8.09, 5.16], [0.29, 9.01, 4.0], [6.2, 10.48, 4.77], [5.75, 9.37, 2.45], [1.19, 0.86, 6.97], [2.63, 1.48, 4.75], [10.03, 11.16, 10.71], [3.07, 9.72, 5.52], [3.92, 1.8, 0.87], [5.38, 4.51, 7.15], [1.31, 0.92, 1.43], [5.12, 1.62, 5.9], [7.36, 2.67, 1.31], [10.52, 6.6, 4.97], [9.39, 7.36, 10.32], [8.49, 8.11, 5.27], [10.91, 4.65, 1.7], [2.55, 0.93, 9.97], [9.29, 11.2, 3.37], [8.31, 10.73, 6.38], [3.71, 5.5, 5.09], [6.47, 5.79, 9.96], [9.96, 1.9, 1.76], [6.72, 7.32, 0.84], [2.49, 3.39, 2.54], [2.04, 3.46, 0.04], [7.16, 9.2, 10.0], [11.05, 6.06, 8.01], [8.98, 3.82, 3.87]], "Ta": [[6.82, 0.81, 6.15], [9.06, 2.89, 0.25], [0.48, 4.38, 7.61]]}}, "density": {"method": "The volume that VASP's r²SCAN+rVV10 gave after the learned potential's quench.", "known_error": "It was 4% from the measured density (root mean square) in 45 oxide glasses and dense films.", "g_per_cm3": 8.21}, "thermal_conductivity": {"method": "Calculated by the harmonic theory of Allen and Feldman, in r²SCAN+rVV10 without spin, by our plane-wave PAW DFT code. That relaxed the cell's atoms again at its volume, to 0.003 eV/Å, and found its force constants by perturbation theory, at 500 eV and Γ. They were interpolated to 4×4×4 wavevectors, with the long-ranged forces of the Born charges. A mode's diffusivity sums its couplings to the others by the heat flux, and we gave that sum's delta function a Gaussian's standard deviation of 0.97 meV, which is four spacings of the lower half of the modes. The modes have Bose–Einstein statistics, and the structure is frozen at every temperature. Anharmonicity, the long free paths of sound waves, any electrons' heat and a film's interfaces are left out.", "known_error": "It usually reads low, and it failed its check on films. For about 55 bulk oxide glasses at room temperature, it gave a median 0.8 of the measured value, and 0.65 to 1.1 for eight in ten. About a quarter of those were measured as diffusivities, which we multiplied by our own heat capacities. For 19 oxide and nitride films the median was 0.8 too, but that range was 0.5 to 1.6, and it predicted the changes between one laboratory's films no better than assuming none. In–Zn and In–Ga–Zn oxides read 0.45 to 0.75, and no oxide of Hf or Zr could be checked. Other temperatures are nearly unchecked, and the cold values can be much lower still, as Si₃N₄'s was at 100 K.", "at_300_k_w_per_m_k": 0.762, "along_x_y_and_z_at_300_k_w_per_m_k": [0.764, 0.777, 0.745], "by_temperature_w_per_m_k": {"100 K": 0.397, "150 K": 0.535, "200 K": 0.637, "250 K": 0.71, "300 K": 0.762, "400 K": 0.826, "500 K": 0.861, "600 K": 0.883}}, "dielectric_response": {"method": "Perturbation theory in r²SCAN+rVV10 by our DFT code, on a shifted 2×2×2 mesh, with the ions' part from the harmonic modes at Γ. One soft mode can dominate that part in a cell.", "known_error": "These weren't themselves checked against measurements. In 356 oxide cells both constants were a median 2% above those of a method in VASP, whose static constant erred by about 25% against measured oxides. That one was 1.6 to 1.8 times too high for five of nine films with much La or Zr, and only 0.4 to 0.6 of the four highest measured constants, those of Nb₂O₅, SrTa₂O₆, LaLuO₃ and a bismuth borate.", "electronic_dielectric_constant": 4.26, "static_dielectric_constant": 19.5, "mean_born_charges_e": {"Hf": 4.9, "La": 4.26, "O": -2.51, "Ta": 5.35}}, "run_times": ["r²SCAN+rVV10 relaxation, perturbation theory with a field and Allen–Feldman sums in our DFT code (104 atoms): 992 s on 16 vCPUs (AMD EPYC)."]}